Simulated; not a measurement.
{"about": "The threshold displacement energy is the least kinetic energy that one atom of a crystal has to be given for a defect to be left behind. It decides which ions and electrons damage the crystal in plasma etching, ion implantation and electron microscopy, and it depends strongly on the direction of the kick.", "case": "Ga, bonded to 4 P, in GaP (zinc blende structure), kicked in one direction (about 3° off [−1 −1 −1], 68° from pointing at a bonded neighbour)", "series": ["Displacing Ga, bonded to 4 P, in GaP (zinc blende structure), as the kick's direction (indexed in cubic axes) changes", "Displacing an atom A, bonded to 4 X, in crystals AX of the zinc blende structure, with the kick's direction fixed (about 3° off [−1 −1 −1], 68° from pointing at a bonded neighbour), as the crystal changes"], "method": "Born–Oppenheimer molecular dynamics in r²SCAN, in VASP (plane waves to 300 eV, the PAW files Ga, P, one mean-value k-point, no spin, and Gaussian smearing of 0.1 eV), in a cell of 144 atoms at the lattice constants of r²SCAN. One atom of the relaxed crystal is given the kick, and our own velocity Verlet integrator moves the atoms on VASP's forces. Friction on the half of the atoms that lie farthest from the kick stands in for the rest of the crystal. A trajectory ends once every atom is back on a site of its own element, though not necessarily its first one, or once the damage has stopped changing. What is left is then relaxed, and counts as damage if an atom is still out of place and the cell lies over 0.5 eV above the perfect one. The kick is raised in strides of 20%, or more while no atom gets far, and the first stride that leaves damage is halved. Where an atom first went over 1.8 bonds and came back, at under two thirds of the threshold, the kicks 9.5% on either side are tried too.", "limits": "The nuclei are classical and start at rest, with no thermal or zero-point motion, which would blur the threshold. The electrons stay in their lowest state without spin, so excited states and doping play no part. The cell as a whole is neutral, though a vacancy and an interstitial in it can take opposite charges. Damage counts as lasting if it's still there at the end, however small the barrier to its healing, so much of it may not survive at room temperature. A stronger kick doesn't always leave more damage, and a narrow window of damage can be missed between the kicks that were tried, or below them.", "tests_of_the_method": "The cell's size, the friction and the rules for ending a trajectory were tested without DFT, on 180 thresholds in eight classical models of Si, diamond, SiC, GaN, CdTe, quartz and MgO, against longer runs in cells of about 4,000 atoms with no friction, and with the damage relaxed in both. Of the thresholds for any damage, 60% were the same and 86% within 20%, but 8% differed by over a factor of 1.5, and those for a vacancy and an interstitial did about as well. In the same models a search in steps of 9.5% found a lower window of damage in a tenth of the cases, a median 30% lower. The PAW files' errors at short range are from two free atoms' energy in r²SCAN, in VASP at 400 eV, less that with all electrons, in PySCF. Of 24 relaxed vacancy–interstitial pairs that were drawn at random (in Al2O3, AlN, GaAs, Ge, MgO, Si3N4, SiC, SiGe, SiO2), and run for 0.5 ps at about 250 K, 24 lasted. ", "lab_check": "In tetrahedral semiconductors this method passed its check against measurements. It sets r²SCAN's least threshold for a vacancy and an interstitial, over 10 to 16 directions, against one study's least threshold for each atom, as measured by irradiation with electrons: Si in Si, 10.4 against 12.9 eV (−19%, Loferski and Rappaport, Phys. Rev. 111, 432 (1958)); Ge in Ge, 9.52 against 14.5 eV (−34%, Loferski and Rappaport, Phys. Rev. 111, 432 (1958)); C in diamond, 31.1 against 35 eV (−11%, Phys. Rev. B 14, 3690 (1976)); C in SiC (3C), 18 against 21 eV (−14%, Limoge, C. R. Physique 9, 370 (2008)); As in GaAs, 10.4 against 10 eV (+4%, Barry et al., IEEE Trans. Nucl. Sci. 37, 1726 (1990)); P in InP, 10.4 against 8 eV (+30%, Massarani and Bourgoin, Phys. Rev. B 34, 2470 (1986)); Ga in GaN, 23.7 against 19 eV (+25%, IEEE Trans. Nucl. Sci. (2002)). The median error is 19%, against a pass mark of 25%. Of the 13 pairs whose measured values differ by a factor of 1.5 or more, 11 are in the right order, against a mark of 80%, and the error in their log ratios is 32% of those ratios' size, against a mark of 50%. Our rule for an empty site was changed after InP's first results had been seen. That is 7 of the 14 atoms that were planned, and the rest were left out for their cost and their little use in chips. Indium in InP wasn't among them, as its two measurements disagree (3 to 4 eV, and 6.7), but our 10.4 eV is at least 55% over both, and with 6.7 the pairs' order would just miss its mark. Our damage may be among any element and has to last only a picosecond or less, whereas a measurement is put down to one element, and sees only defects that last far longer.", "crystal_in_r²SCAN": {"name": "GaP (zinc blende structure)", "axes_in_which_directions_are_indexed_Å": {"a": [5.467, 0.0, 0.0], "b": [0.0, 5.467, 0.0], "c": [0.0, 0.0, 5.467]}, "volume_per_atom_Å³": 20.42, "masses_Da": {"Ga": 69.72, "P": 30.97}, "shortest_distance_between_the_supercell's_images_Å": 15.9, "the_struck_atom's_bonds_Å": {"P": [2.37, 2.37, 2.37, 2.37]}, "the_struck_atom's_Bader_charge": 0.8, "mean_Bader_charges": {"Ga": 0.8, "P": -0.8}}, "direction": {"name": "about 3° off [−1 −1 −1], 68° from pointing at a bonded neighbour", "unit_vector": [-0.579, -0.539, -0.612], "atoms_near_its_line": [{"element": "P", "ahead_Å": 0.69, "aside_Å": 2.26}, {"element": "P", "ahead_Å": 0.78, "aside_Å": 2.23}, {"element": "P", "ahead_Å": 0.89, "aside_Å": 2.19}, {"element": "Ga", "ahead_Å": 3.15, "aside_Å": 2.25}, {"element": "Ga", "ahead_Å": 3.26, "aside_Å": 2.08}, {"element": "P", "ahead_Å": 3.95, "aside_Å": 2.23}, {"element": "P", "ahead_Å": 4.04, "aside_Å": 2.06}]}, "threshold_displacement_energy_in_r²SCAN": {"for_any_lasting_damage": {"eV": 9.52, "between_eV": [9.09, 9.95]}, "for_a_vacancy_and_an_interstitial": {"eV": 9.52, "between_eV": [9.09, 9.95]}, "about": "Each is the middle of the two kicks that it lies between. The second needs an empty site: one that is left over when as many sites as possible are each given an atom of their own, within 0.8 of their shortest bond, or 0.65 for an atom of another element that has a nearer site. The second is usually sought up to three times the first, or 153 eV. The first also counts switched bonds and swapped atoms, if they cost over 0.5 eV. Either counts damage among any of the crystal's elements, and not only the struck one."}, "kicks_tried_in_r²SCAN": [{"kick_eV": 6.91, "outcome": "no damage: the crystal healed", "farthest_move_of_the_struck_atom_Å": 2.52, "most_kinetic_energy_of_another_atom_eV": 1.8, "fs": 296, "steps": 68, "drift_in_energy_as_percent_of_the_kick": 0.7}, {"kick_eV": 8.29, "outcome": "no damage: the crystal healed", "farthest_move_of_the_struck_atom_Å": 2.93, "most_kinetic_energy_of_another_atom_eV": 2.7, "fs": 430, "steps": 102, "drift_in_energy_as_percent_of_the_kick": 1.1}, {"kick_eV": 9.09, "outcome": "no damage: the crystal healed", "farthest_move_of_the_struck_atom_Å": 3.25, "most_kinetic_energy_of_another_atom_eV": 3.2, "fs": 503, "steps": 124, "drift_in_energy_as_percent_of_the_kick": -0.1}, {"kick_eV": 9.95, "outcome": "damage (empty sites: 1 Ga; atoms between sites or sharing one: 1 Ga)", "farthest_move_of_the_struck_atom_Å": 4.96, "most_kinetic_energy_of_another_atom_eV": 0.4, "stored_energy_eV": 6.43, "fs": 651, "steps": 137, "drift_in_energy_as_percent_of_the_kick": 0.5}], "course_of_the_weakest_damaging_kick_in_r²SCAN": {"kick_eV": 9.95, "columns": ["fs", "the struck atom's distance from its site, Å", "its kinetic energy, eV", "the cell's potential energy, eV"], "rows": [[5.15, 0.27, 9.66, 0.3], [9.52, 0.49, 9.16, 0.78], [11.76, 0.6, 8.89, 1.04], [18.68, 0.94, 8.04, 1.8], [25.96, 1.27, 7.15, 2.6], [39.29, 1.83, 5.37, 4.23], [58.98, 2.49, 2.88, 6.15], [87.47, 3.1, 0.95, 7.19], [129.21, 3.57, 0.26, 8.09], [197.04, 3.9, 0.03, 8.35], [290.95, 4.2, 0.3, 8.08], [437.05, 4.77, 0.22, 7.81], [650.97, 4.61, 0.05, 7.37]], "highest_potential_energy": {"eV": 8.92, "as_percent_of_the_kick": 90, "fs": 165.7, "the_struck_atom's_distance_from_its_site_Å": 3.8}, "most_kinetic_energy_of_another_atom": {"element": "P", "eV": 0.36, "fs": 619.7}, "closest_approaches_Å": {"Ga–Ga": 2.43, "Ga–P": 2.14, "P–P": 3.22}, "error_of_the_PAW_files_for_two_free_atoms_that_close_as_percent_of_the_kick": "No two atoms came within the range that was tested."}, "what_it_leaves_in_r²SCAN": {"kick_eV": 9.95, "the_struck_atom_ends": "between sites, 4.6 Å from its start", "empty_sites": [{"element": "Ga", "from_the_struck_atom's_site_Å": 0.0}], "atoms_out_of_place": 1, "those_atoms": [{"atom": "the struck Ga (number 0)", "moved_Å": 4.59, "nearest_site": "P", "from_that_site_Å": 2.32, "from_the_nearest_empty_site_or_its_periodic_image_Å": 4.59, "neighbours_Å": [["P", 2.36], ["P", 2.36], ["P", 2.36], ["P", 2.43], ["Ga", 2.92], ["Ga", 2.92], ["Ga", 2.92], ["Ga", 2.94]]}], "atoms_that_took_a_like_atom's_site": 0, "stored_energy_eV": 6.43, "stored_as_percent_of_the_kick": 65}, "energies_by_method": {"about": "Single points in VASP, without spin, on the r²SCAN structures from the kick of 9.95 eV, each less the perfect cell's energy in the same method. They show how far the methods agree on the energies behind the threshold, and aren't thresholds themselves.", "potential_energy_of_its_highest_frame": {"r²SCAN": {"eV": 8.92}, "PBEsol": {"eV": 7.92, "percent_over_r²SCAN": -11.2}, "RPBE": {"eV": 8.02, "percent_over_r²SCAN": -10.1}, "HSE06": {"eV": 9.02, "percent_over_r²SCAN": 1.1}, "with_other_settings": {"r²SCAN on four k-points": {"eV": 8.93, "percent_over_r²SCAN": 0.2}}, "the_methods_agree_on_its_sign": true}, "energy_stored_in_the_relaxed_damage": {"r²SCAN": {"eV": 6.43}, "PBEsol": {"eV": 5.56, "percent_over_r²SCAN": -13.4}, "RPBE": {"eV": 5.65, "percent_over_r²SCAN": -12.1}, "HSE06": {"eV": 6.54, "percent_over_r²SCAN": 1.8}, "with_other_settings": {"r²SCAN on four k-points": {"eV": 6.45, "percent_over_r²SCAN": 0.3}}, "the_methods_agree_on_its_sign": true}, "spin": "In r²SCAN, a start from parallel moments on the atoms around the damage finds no lower state with spin."}, "projectiles_from_r²SCAN's_threshold_for_any_damage": {"about": "The least energy with which each could hand a free atom of this element 9.52 eV, in one head-on collision. These aren't a real ion's thresholds: it loses energy on its way in and pushes on several atoms at once, but in a compound can hand on more by way of another element's atom.", "ions_eV": {"H": 169.0, "He": 46.4, "B": 20.5, "F": 14.1, "Ar": 10.3, "As": 9.53, "Xe": 10.5}, "electron_keV": 244.0}, "structures": {"about": "Lengths are in Å, positions are Cartesian, and atoms are counted from 0.", "primitive_cell": {"symbols": ["Ga", "P"], "cell": [[0.0, 2.7334, 2.7334], [2.7334, 0.0, 2.7334], [2.7334, 2.7334, 0.0]], "positions": [[5.4668, 5.4668, 5.4668], [1.3667, 1.3667, 1.3667]]}, "struck_atom_of_the_primitive_cell": 0, "supercell_in_primitive_vectors": [[-5, 2, 2], [-2, 5, -1], [2, 1, -5]], "struck_atom_of_the_supercell": {"number": 0, "starts_at": [19.134, -5.467, 2.733]}, "supercell_after_the_kick_of_9.95_eV": {"symbols": ["Ga", "P", "Ga", "P", "Ga", "P", "Ga", "P", "Ga", "P", "Ga", "P", "Ga", "P", "Ga", "P", "Ga", "P", "Ga", "P", "Ga", "P", "Ga", "P", "Ga", "P", "Ga", "P", "Ga", "P", "Ga", "P", "Ga", "P", "Ga", "P", "Ga", "P", "Ga", "P", "Ga", "P", "Ga", "P", "Ga", "P", "Ga", "P", "Ga", "P", "Ga", "P", "Ga", "P", "Ga", "P", "Ga", "P", "Ga", "P", "Ga", "P", "Ga", "P", "Ga", "P", "Ga", "P", "Ga", "P", "Ga", "P", "Ga", "P", "Ga", "P", "Ga", "P", "Ga", "P", "Ga", "P", "Ga", "P", "Ga", "P", "Ga", "P", "Ga", "P", "Ga", "P", "Ga", "P", "Ga", "P", "Ga", "P", "Ga", "P", "Ga", "P", "Ga", "P", "Ga", "P", "Ga", "P", "Ga", "P", "Ga", "P", "Ga", "P", "Ga", "P", "Ga", "P", "Ga", "P", "Ga", "P", "Ga", "P", "Ga", "P", "Ga", "P", "Ga", "P", "Ga", "P", "Ga", "P", "Ga", "P", "Ga", "P", "Ga", "P", "Ga", "P", "Ga", "P"], "cell": [[10.9336, -8.2002, -8.2002], [10.9336, -8.2002, 8.2002], [-10.9336, -8.2002, 8.2002]], "positions": [[16.48, -8.12, 0.08], [15.07, -9.52, -1.32], [19.06, -8.12, 5.42], [15.02, -12.33, 1.4], [19.13, -10.92, 8.2], [15.04, -15.04, 4.11], [21.85, -8.17, 8.18], [17.76, -12.3, 4.12], [19.13, -13.67, 10.93], [15.05, -17.76, 6.84], [13.67, -2.69, 0.0], [9.56, -6.83, -4.1], [13.61, -5.35, 2.84], [9.55, -9.57, -1.37], [16.47, -2.78, 2.66], [12.27, -6.81, -1.39], [13.67, -8.2, 5.51], [9.56, -12.3, 1.37], [16.47, -5.54, 5.42], [12.27, -9.59, 1.39], [13.65, -10.96, 8.22], [9.58, -15.04, 4.1], [16.4, -8.2, 8.2], [12.29, -12.31, 4.11], [19.13, -5.46, 8.17], [15.0, -9.6, 4.14], [13.64, -13.67, 10.93], [9.6, -17.79, 6.81], [16.39, -10.94, 10.91], [12.3, -15.02, 6.85], [19.14, -8.19, 10.91], [15.03, -12.31, 6.85], [13.65, -16.38, 13.65], [9.58, -20.5, 9.56], [10.93, -2.72, 2.74], [6.83, -6.84, -1.37], [8.19, -8.2, 5.48], [4.11, -12.29, 1.36], [10.93, -5.46, 5.48], [6.83, -9.57, 1.36], [13.69, -2.73, 5.47], [9.56, -6.83, 1.37], [8.13, -10.98, 8.28], [4.08, -15.0, 4.07], [10.91, -8.22, 8.23], [6.83, -12.28, 4.1], [13.68, -5.48, 8.2], [9.57, -9.57, 4.12], [16.42, -2.75, 8.18], [12.3, -6.84, 4.11], [10.87, -11.0, 11.01], [6.86, -15.0, 6.83], [13.66, -8.2, 10.92], [9.58, -12.29, 6.89], [16.41, -5.45, 10.91], [12.29, -9.57, 6.85], [10.87, -13.59, 13.6], [6.86, -17.77, 9.6], [13.59, -10.99, 13.61], [9.45, -14.87, 9.73], [5.46, -5.49, 5.46], [1.37, -9.55, 1.38], [8.21, -2.74, 5.46], [4.1, -6.83, 1.37], [10.97, 0.0, 5.47], [6.84, -4.1, 1.36], [5.46, -8.21, 8.2], [1.36, -12.29, 4.09], [8.21, -5.49, 8.21], [4.1, -9.55, 4.09], [10.97, -2.73, 8.2], [6.84, -6.84, 4.1], [8.2, -8.23, 10.94], [4.07, -12.26, 6.81], [10.94, -5.47, 10.94], [6.85, -9.57, 6.85], [13.67, -2.72, 10.92], [9.57, -6.84, 6.84], [8.27, -11.0, 13.6], [4.09, -15.0, 9.6], [10.91, -8.21, 13.67], [6.99, -12.42, 9.73], [13.66, -5.45, 13.66], [9.57, -9.59, 9.59], [10.91, -10.93, 16.39], [6.99, -14.87, 12.18], [5.5, 0.04, 5.34], [1.34, -4.1, 1.38], [8.31, 2.85, 5.41], [4.09, -1.37, 1.36], [2.73, -5.48, 8.19], [-1.35, -9.51, 4.12], [5.5, -2.86, 8.24], [1.34, -6.82, 4.1], [8.47, 0.06, 8.26], [4.11, -4.1, 4.1], [2.74, -8.2, 10.93], [-1.37, -12.29, 6.83], [5.48, -5.49, 10.95], [1.36, -9.55, 6.83], [8.31, -2.79, 11.05], [4.09, -6.84, 6.83], [10.89, 0.08, 10.86], [6.86, -4.13, 6.82], [5.49, -8.22, 13.65], [1.37, -12.29, 9.56], [8.21, -5.47, 13.68], [4.11, -9.57, 9.58], [10.93, -2.71, 13.66], [6.84, -6.85, 9.57], [8.2, -8.21, 16.39], [4.15, -12.28, 12.32], [10.92, -5.45, 16.41], [6.84, -9.59, 12.3], [8.21, -10.92, 19.13], [4.11, -15.03, 15.03], [5.47, 5.51, 5.47], [1.36, 1.37, 1.36], [2.61, 0.04, 8.24], [-1.48, -4.21, 3.99], [5.52, 3.0, 8.26], [1.36, -1.35, 4.1], [0.0, -5.46, 10.92], [-4.09, -9.55, 6.83], [2.72, -2.74, 10.95], [-1.37, -6.81, 6.81], [5.52, 0.06, 11.2], [1.36, -4.1, 6.85], [2.74, -5.48, 13.68], [-1.36, -9.56, 9.56], [5.47, -2.73, 13.71], [1.36, -6.84, 9.57], [2.74, -8.2, 16.4], [-1.36, -12.3, 12.3], [5.46, -5.47, 16.4], [1.38, -9.57, 12.3], [5.47, -8.2, 19.13], [1.38, -12.3, 15.03], [-0.02, 0.01, 10.95], [-4.09, -4.1, 6.81], [0.0, -2.74, 13.69], [-4.1, -6.83, 9.56], [-0.04, -5.54, 16.48], [-4.08, -9.58, 12.27]]}}, "run_times": ["r²SCAN relaxation of the crystal's own cell in VASP (2 atoms): 31 s on 16 vCPUs (AMD EPYC).", "r²SCAN relaxation in VASP (144 atoms): 185 s on 32 vCPUs (AMD EPYC).", "a leg of a r²SCAN trajectory in VASP, 5 runs (144 atoms): 941 to 3,686 s each on 32 vCPUs (AMD EPYC).", "r²SCAN relaxation after a trajectory, in VASP (144 atoms): 465 s on 32 vCPUs (AMD EPYC).", "single points in VASP (r²SCAN, PBEsol, RPBE), 3 runs (144 atoms): 117 to 203 s each on 32 vCPUs (AMD EPYC, Intel Xeon).", "single point in VASP (r²SCAN), 4 runs (144 atoms): 148 to 308 s each on 32 vCPUs (AMD EPYC).", "single points in VASP (r²SCAN, HSE06), 3 runs (144 atoms): 1,074 to 1,677 s each on 32 vCPUs (AMD EPYC, Intel Xeon).", "r²SCAN single point in VASP, with Bader's charges by critic2 (144 atoms): 121 s on 32 vCPUs (AMD EPYC)."]}